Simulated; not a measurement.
{"material": "amorphous SiO₂/largely crystalline HfO₂ with an oxide layer of 50% B and 50% Zr", "family": "dipole layers between amorphous silica and largely crystalline hafnia", "design": {"dopant": "B", "codopant": "Zr", "share": 50}, "added_cations_1e14_per_cm2": {"B": 3.63, "Zr": 3.63}, "method": "Learned potentials made this structure. NEP89 quenched the two films, and PET-MAD relaxed them, and then, with every mass set to 25 u, melted the middle of the stack at 5000 K, held it at 3200 K for 4.5 ps, cooled it to 1400 K in 9 ps and then to 100 K, and relaxed it. r²SCAN at 500 eV (PAW, Γ point, dipole correction) then relaxed it for up to 12 steps, towards 0.12 eV/Å. Atoms tagged 0 stayed where the potentials put them, and those tagged 2 moved as one body. The undoped stacks' and crystalline oxides' values were calculated beforehand in the DFT code, with the same PAW files. A threshold shift is the vacuum step of a blank, which is the same stack with a layer of HfO₂, less this stack's.", "check_against_measurements": "This method missed its check: for six elements, differences between mean shifts were 0.32 V off, where 0.25 was allowed and predicting no change gives 0.44. That supports a large change's direction, and not its size. The other quantities are unchecked. No measured shift was compared for B. No measured shift was compared for Zr.", "limits": "There is no silicon channel, gate metal or fixed charge, and the layer was put at the interface by hand. The potentials have no explicit long-range electrostatics. PET-MAD's energies favour large dipoles more than r²SCAN's do, so it probably exaggerates differences between layers. The slab's free faces can set its gap. The melt's height is fixed by an assumed volume for each oxide, which the added thickness mostly repeats.", "note": "This is one small glass. Its step scatters from glass to glass by 0.6 to 1.2 V, depending on the layer, so only the mean of many is a prediction. A state's shares are as the DFT code divides it among the atoms, and another division would give other shares.", "zero_of_the_shifts": "The blank only adds HfO₂ to HfO₂, which should shift nothing, yet its vacuum step lies 0.26 ± 0.05 V from that of the stack with no layer, for an unknown cause. So the zero of these shifts is unsure by about that much, and those from the blank were mostly more negative than the measured ones. This layer's mean shift is negative from the blank and positive from the stack with no layer, so the calculation doesn't show which way it moves a threshold.", "threshold_shift_of_all_cells_V": {"mean": -0.126, "standard_error": 0.064, "cells": 127, "mean_from_the_stack_with_no_layer": 0.138}, "r2SCAN": {"vacuum_step_hafnia_less_silica_eV": -1.184, "slab_gap_eV": 4.042, "highest_filled_state_shares": {"O": 0.95, "Si": 0.0, "Hf": 0.05, "Zr": 0.0, "B": 0.0}, "lowest_empty_state_shares": {"O": 0.35, "Si": 0.0, "Hf": 0.3, "Zr": 0.34, "B": 0.01}, "threshold_shift_V": -0.506, "largest_force_left_eV_per_angstrom": 0.099, "dopants": {"B": {"effective_coordination_number": 2.95, "oxygen_bond_angstrom": 1.371, "share_of_its_oxygens_on_Si": 0.08, "share_of_its_oxygens_on_Hf": 0.67}, "Zr": {"effective_coordination_number": 5.29, "oxygen_bond_angstrom": 2.095, "share_of_its_oxygens_on_Si": 0.17, "share_of_its_oxygens_on_Hf": 0.67}}, "Si_O_Si_bridges": 46, "oxygens_on_one_Si": 4, "O_O_bonds": 0}, "structure_from_the_learned_potentials": {"cell_angstrom": [10.5, 10.5, 29.0], "elements": "O O O O O O O O O Si O O Si Si O Si Si Si O O O O O O O Si O O O O O Si O O O O O O O O O O Si Si Si O Si O O O Si O O O Si Si O O Si Si Si O Si O Si Si O O Si O Si Si O Hf O O O O O O O Hf Hf O O O Hf Hf O Hf O O O Hf Hf O Hf O O O Hf O O O O O O Hf O O O O Hf O O Hf O Hf Hf O O O O Hf O Hf O O O O O Hf O Hf Hf O Hf Hf O Hf O Hf O O O O O Zr O O O O O O O O Zr B O B Zr O B Zr O B", "tags": "1001000100101011101011011101100011011110001100100000001011101111101100002221211212211121211222111111121212112122211111221221121112222212212221221111111111111111111111", "positions_angstrom": [[2.558, 2.619, 10.213], [7.977, 2.748, 6.91], [0.426, 9.484, 7.493], [2.946, 9.846, 12.755], [2.584, 2.646, 5.783], [4.185, 0.449, 6.244], [9.515, 9.741, 5.306], [1.559, 5.708, 9.88], [2.039, 4.202, 7.809], [7.746, 1.691, 8.106], [0.36, 9.767, 12.217], [6.371, 1.012, 7.649], [2.769, 1.198, 9.454], [0.568, 9.525, 5.866], [6.293, 1.732, 11.824], [5.279, 5.044, 9.763], [1.461, 5.708, 11.484], [9.56, 9.828, 8.28], [6.747, 10.293, 10.055], [1.297, 8.131, 5.369], [8.465, 6.12, 10.228], [4.351, 0.872, 9.5], [8.597, 4.931, 5.669], [8.754, 8.276, 11.814], [7.648, 2.181, 9.654], [2.504, 2.835, 11.829], [0.085, 3.268, 6.281], [8.07, 6.118, 12.916], [5.213, 6.139, 11.032], [8.351, 9.051, 7.525], [9.152, 0.88, 8.11], [5.559, 10.349, 6.902], [1.995, 7.355, 17.773], [0.016, 6.262, 11.912], [2.138, 6.81, 7.545], [1.999, 0.081, 10.349], [9.796, 9.414, 9.795], [3.947, 2.775, 12.597], [1.749, 4.233, 12.099], [9.245, 4.48, 8.253], [2.243, 1.184, 7.935], [7.773, 6.522, 7.62], [8.949, 6.671, 11.69], [4.466, 9.359, 12.502], [9.147, 3.828, 6.745], [1.614, 5.299, 5.486], [5.466, 3.096, 12.042], [8.038, 7.598, 5.283], [1.598, 0.23, 5.533], [6.657, 4.666, 8.88], [1.607, 3.85, 6.291], [4.051, 5.562, 8.803], [10.165, 6.702, 6.649], [6.602, 9.758, 5.762], [7.353, 1.09, 10.828], [1.216, 6.734, 6.21], [1.63, 1.614, 12.433], [5.536, 10.245, 13.313], [5.217, 10.002, 9.621], [2.69, 1.112, 6.366], [4.272, 6.488, 12.337], [2.696, 6.623, 12.008], [9.493, 9.627, 11.364], [4.618, 9.196, 10.882], [1.732, 0.057, 11.962], [8.066, 5.465, 8.8], [5.078, 3.67, 10.566], [8.654, 0.5, 11.586], [8.619, 6.443, 6.247], [5.19, 9.317, 8.134], [2.451, 5.576, 8.557], [8.099, 9.102, 5.913], [5.499, 3.923, 21.899], [4.03, 7.424, 23.287], [2.734, 2.177, 23.662], [3.568, 8.312, 16.201], [5.176, 9.173, 23.712], [6.676, 5.615, 20.053], [9.714, 6.363, 16.543], [8.029, 3.925, 21.709], [1.309, 2.271, 20.014], [6.616, 5.673, 22.19], [1.365, 2.176, 22.187], [0.857, 1.536, 15.046], [9.149, 5.573, 19.443], [0.791, 4.449, 17.794], [1.366, 9.175, 22.184], [5.511, 8.101, 16.619], [10.427, 2.173, 23.713], [2.471, 0.482, 19.296], [2.704, 2.977, 15.391], [2.735, 9.178, 23.659], [2.733, 5.679, 23.661], [4.029, 0.423, 23.289], [7.919, 3.801, 19.635], [0.155, 0.709, 18.77], [2.584, 4.071, 19.182], [3.492, 2.306, 18.8], [9.514, 2.691, 19.465], [6.388, 3.993, 12.991], [6.238, 0.279, 19.056], [2.779, 7.425, 21.702], [0.634, 3.891, 14.754], [5.174, 5.673, 23.712], [4.622, 0.387, 15.412], [7.984, 5.676, 23.666], [6.756, 2.085, 20.027], [3.711, 4.834, 15.428], [0.249, 3.926, 21.9], [4.359, 10.324, 19.044], [0.25, 7.426, 21.899], [10.428, 9.175, 23.712], [9.28, 7.425, 23.292], [5.95, 1.532, 17.462], [3.697, 4.487, 17.492], [5.459, 5.475, 18.254], [4.707, 7.467, 18.442], [8.509, 8.167, 16.621], [4.028, 3.923, 23.29], [8.03, 0.425, 21.708], [6.877, 9.087, 20.051], [7.986, 2.177, 23.667], [8.031, 7.424, 21.708], [0.175, 6.356, 18.409], [1.517, 5.911, 19.952], [6.617, 2.175, 22.192], [1.95, 9.104, 19.975], [6.904, 4.023, 17.913], [6.886, 9.474, 17.353], [2.779, 0.425, 21.703], [5.501, 0.425, 21.9], [9.282, 0.424, 23.291], [0.251, 0.425, 21.896], [1.365, 5.677, 22.186], [3.055, 7.388, 19.606], [5.176, 2.174, 23.717], [6.617, 9.175, 22.189], [0.127, 0.742, 16.676], [5.503, 7.424, 21.899], [9.279, 3.924, 23.294], [7.985, 9.177, 23.665], [7.868, 7.33, 19.619], [2.777, 3.925, 21.705], [10.427, 5.675, 23.714], [4.771, 7.86, 13.022], [4.511, 5.502, 13.626], [5.31, 5.986, 16.137], [3.997, 1.788, 16.711], [9.231, 2.365, 16.632], [9.428, 8.042, 18.554], [7.087, 7.644, 15.266], [2.198, 0.65, 17.255], [6.806, 1.126, 14.783], [2.403, 6.305, 15.684], [7.05, 6.938, 17.806], [9.732, 9.631, 16.123], [7.056, 2.586, 16.117], [5.659, 0.435, 14.502], [5.201, 3.287, 15.651], [1.396, 2.761, 14.996], [9.89, 4.316, 16.174], [3.982, 5.428, 19.741], [2.65, 7.366, 16.502], [6.749, 5.565, 14.223], [7.955, 4.406, 15.36], [0.065, 1.896, 19.434]]}, "structure_after_r2SCAN": {"cell_angstrom": [10.5, 10.5, 29.0], "elements": "O O O O O O O O O Si O O Si Si O Si Si Si O O O O O O O Si O O O O O Si O O O O O O O O O O Si Si Si O Si O O O Si O O O Si Si O O Si Si Si O Si O Si Si O O Si O Si Si O Hf O O O O O O O Hf Hf O O O Hf Hf O Hf O O O Hf Hf O Hf O O O Hf O O O O O O Hf O O O O Hf O O Hf O Hf Hf O O O O Hf O Hf O O O O O Hf O Hf Hf O Hf Hf O Hf O Hf O O O O O Zr O O O O O O O O Zr B O B Zr O B Zr O B", "tags": "1001000100101011101011011101100011011110001100100000001011101111101100002221211212211121211222111111121212112122211111221221121112222212212221221111111111111111111111", "positions_angstrom": [[2.474, 2.528, 10.181], [7.977, 2.748, 6.91], [0.426, 9.484, 7.493], [2.867, 9.658, 12.663], [2.584, 2.646, 5.783], [4.185, 0.449, 6.244], [9.515, 9.741, 5.306], [1.534, 5.685, 9.863], [2.039, 4.202, 7.809], [7.746, 1.691, 8.106], [0.278, 9.674, 12.194], [6.371, 1.012, 7.649], [2.724, 1.104, 9.455], [0.568, 9.525, 5.866], [6.068, 1.524, 11.709], [5.262, 4.973, 9.734], [1.398, 5.614, 11.461], [9.56, 9.828, 8.28], [6.719, 10.168, 10.034], [1.297, 8.131, 5.369], [8.461, 6.094, 10.231], [4.293, 0.754, 9.574], [8.597, 4.931, 5.669], [8.665, 8.188, 11.856], [7.614, 2.104, 9.68], [2.366, 2.758, 11.773], [0.085, 3.268, 6.281], [8.115, 5.881, 12.909], [5.216, 5.965, 11.064], [8.351, 9.051, 7.525], [9.152, 0.88, 8.11], [5.559, 10.349, 6.902], [1.834, 6.536, 17.589], [0.009, 6.27, 11.903], [2.138, 6.81, 7.545], [1.904, -0.013, 10.304], [9.703, 9.374, 9.801], [3.829, 2.823, 12.528], [1.519, 4.097, 12.022], [9.245, 4.48, 8.253], [2.243, 1.184, 7.935], [7.773, 6.522, 7.62], [8.92, 6.589, 11.716], [4.374, 9.124, 12.424], [9.147, 3.828, 6.745], [1.614, 5.299, 5.486], [5.349, 2.95, 11.865], [8.038, 7.598, 5.283], [1.598, 0.23, 5.533], [6.657, 4.666, 8.88], [1.607, 3.85, 6.291], [4.051, 5.562, 8.803], [10.165, 6.702, 6.649], [6.602, 9.758, 5.762], [7.271, 0.976, 10.812], [1.216, 6.734, 6.21], [1.614, 1.481, 12.412], [5.462, 10.026, 13.175], [5.179, 9.894, 9.641], [2.69, 1.112, 6.366], [4.262, 6.256, 12.371], [2.692, 6.379, 12.041], [9.39, 9.543, 11.378], [4.572, 8.974, 10.812], [1.663, -0.078, 11.918], [8.066, 5.465, 8.8], [4.989, 3.528, 10.39], [8.55, 0.416, 11.628], [8.619, 6.443, 6.247], [5.19, 9.317, 8.134], [2.451, 5.576, 8.557], [8.099, 9.102, 5.913], [5.287, 3.178, 21.714], [3.818, 6.678, 23.101], [2.522, 1.431, 23.476], [3.372, 7.497, 16.004], [4.964, 8.428, 23.527], [6.48, 4.884, 19.867], [9.567, 5.676, 16.39], [7.817, 3.179, 21.524], [1.12, 1.536, 19.817], [6.404, 4.928, 22.005], [1.153, 1.431, 22.001], [0.805, 0.746, 14.796], [8.969, 4.84, 19.297], [0.665, 3.726, 17.607], [1.155, 8.43, 21.999], [5.311, 7.497, 16.494], [10.216, 1.428, 23.528], [2.295, -0.256, 19.09], [2.676, 2.176, 15.178], [2.523, 8.433, 23.474], [2.521, 4.934, 23.475], [3.818, -0.322, 23.104], [7.761, 3.073, 19.466], [0.017, -0.02, 18.535], [2.411, 3.33, 18.932], [3.335, 1.56, 18.663], [9.316, 1.915, 19.26], [6.386, 3.777, 12.741], [6.094, -0.431, 18.888], [2.568, 6.68, 21.517], [0.615, 3.108, 14.542], [4.962, 4.927, 23.527], [4.701, -0.494, 15.443], [7.772, 4.931, 23.48], [6.579, 1.384, 19.863], [3.704, 4.073, 15.174], [0.037, 3.18, 21.715], [4.209, 9.633, 18.699], [0.038, 6.68, 21.714], [10.216, 8.43, 23.527], [9.068, 6.679, 23.107], [5.862, 0.917, 17.352], [3.638, 3.614, 17.251], [5.309, 4.765, 18.054], [4.528, 6.765, 18.28], [8.373, 7.513, 16.511], [3.816, 3.177, 23.105], [7.818, -0.32, 21.522], [6.644, 8.34, 19.89], [7.774, 1.431, 23.482], [7.819, 6.678, 21.522], [-0.02, 5.625, 18.262], [1.33, 5.157, 19.783], [6.405, 1.43, 22.007], [1.794, 8.366, 19.761], [6.805, 3.356, 17.724], [6.79, 8.811, 17.265], [2.567, -0.32, 21.518], [5.29, -0.32, 21.715], [9.07, -0.322, 23.105], [0.039, -0.32, 21.711], [1.153, 4.931, 22.001], [2.872, 6.635, 19.42], [4.964, 1.428, 23.531], [6.406, 8.429, 22.004], [0.043, 0.033, 16.437], [5.292, 6.678, 21.714], [9.068, 3.179, 23.108], [7.773, 8.432, 23.48], [7.668, 6.607, 19.452], [2.565, 3.18, 21.52], [10.215, 4.93, 23.529], [4.666, 7.663, 13.027], [4.553, 5.227, 13.594], [5.193, 5.292, 16.015], [3.932, 1.058, 16.612], [9.206, 1.711, 16.401], [9.262, 7.322, 18.437], [6.908, 7.078, 15.155], [2.087, -0.052, 17.053], [6.871, 0.393, 14.82], [2.282, 5.426, 15.527], [6.874, 6.271, 17.638], [9.642, 8.902, 15.969], [7.008, 1.973, 16.003], [5.69, -0.199, 14.5], [5.165, 2.542, 15.391], [1.377, 1.965, 14.749], [9.865, 3.636, 15.916], [3.782, 4.69, 19.489], [2.492, 6.519, 16.316], [6.781, 5.137, 14.146], [7.903, 3.772, 15.165], [-0.106, 1.154, 19.218]]}, "run_times": ["melt and quench of 2 cells with the learned potential PET-MAD, 64 runs (166 atoms): 2,030 to 6,661 s each on 4 vCPUs (AMD EPYC, Intel Xeon).", "r²SCAN relaxation, 127 runs (166 atoms): 93 to 760 s each on 16 vCPUs (AMD EPYC, Intel Xeon).", "HSE06 single point, 4 runs (166 atoms): 392 to 608 s each on 16 vCPUs (AMD EPYC)."]}